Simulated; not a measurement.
{"formula": "Sr3Al3Si2", "space_group": "Cmcm", "property": "relaxed structure and formation energy", "method": {"name": "r²SCAN", "program": "dft", "known_error": "On alloys and other crystals with few anions or none in our tests, it missed measured formation enthalpies by 0.05 eV per atom and volumes by 1.5% on average. Its competing phases and elements may have used any of our builds. Put on one zero, their energies agreed within 0.13 meV per atom in nine of ten, but about one magnetic run in fifty ended in another state."}, "notes": ["A learned potential took the relaxation's first steps, and DFT finished it. No distortion of lower symmetry was looked for, except any that an order of spins or orbitals brings, so the crystal may be unstable against one.", "The hull is built from a list of measured and predicted phases of these elements, in the same method. Most of those were relaxed by a learned potential and then loosely by DFT, which in a few left the potential's cell as it was.", "The states at the Fermi level are averaged over about 0.1 eV.", "A label such as Sr1 counts that element's sites, in the structure's order.", "The formation energy is relative to fcc Sr (ferromagnetic in r²SCAN, unlike the real metal; the moments lower that metal by about 8 meV per Sr atom), fcc Al and diamond Si.", "Our list of phases has no other structure of this formula, so none was compared."], "values": {"formation_energy_eV_per_atom": -0.4, "energy_above_hull_meV_per_atom": 45, "cohesive_energy_eV_per_atom": 3.59, "band_gap_eV": 0.0, "states_at_fermi_level_per_eV_per_atom": 0.35, "unenhanced_sommerfeld_coefficient_mJ_per_K2_per_mol_of_atoms": 0.81, "density_g_per_cm3": 3.1, "volume_Å3_per_atom": 26.81, "magnetic_order": "none", "dimensions_of_bonding": 3, "is_polar": false, "nearest_neighbours_Å": {"Al–Si": 2.5, "Sr–Al": 3.23, "Sr–Si": 3.26}, "neighbours": {"Sr1": "5 Al (2 at 3.23, 2 at 3.42 and 1 at 3.45 Å), 4 Si at 3.26 Å and 6 Sr (4 at 4.11 and 2 at 4.22 Å)", "Sr2": "4 Si (2 at 3.30, 1 at 3.54 and 1 at 3.66 Å), 7 Al at 3.40 to 3.55 Å and 4 Sr (2 at 4.11 and 2 at 4.22 Å)", "Al1": "2 Si at 2.60 Å (112° apart) and 7 Sr (2 at 3.42, 1 at 3.45 and 4 at 3.50 Å)", "Al2": "2 Si at 2.50 Å, 1 Al at 2.51 Å and 6 Sr at 3.23 to 3.55 Å", "Si": "3 Al (2 at 2.50 and 1 at 2.60 Å) and 6 Sr at 3.26 to 3.66 Å"}, "lowest_mixture_of_other_formulas": [{"formula": "Sr3Al2Si2", "space_group": "Immm", "share_of_atoms": 0.656, "formation_energy_eV_per_atom": -0.483, "structure_is_from": "the Materials Project"}, {"formula": "SrAlSi", "space_group": "P-6m2", "share_of_atoms": 0.188, "formation_energy_eV_per_atom": -0.466, "structure_is_from": "the Materials Project"}, {"formula": "SrAl4", "space_group": "I4/mmm", "share_of_atoms": 0.156, "formation_energy_eV_per_atom": -0.26, "structure_is_from": "the Materials Project"}], "energy_above_that_mixture_meV_per_atom": 45}, "structure": {"cell": {"a": 4.216, "b": 12.285, "c": 16.567}, "sites": [["Sr", "4c", 0, 0.0357, 0.25], ["Sr", "8f", 0, 0.3402, 0.0936], ["Al", "4c", 0, 0.7545, 0.25], ["Al", "8f", 0, 0.0677, 0.0567], ["Si", "8f", 0, 0.3638, 0.6196]], "relaxed_in": "r²SCAN", "before_relaxation": {"source": "a calculated one from the Alexandria database", "space_group": "Cmcm", "cell": {"a": 4.216, "b": 12.277, "c": 16.583}, "sites": [["Sr", "4c", 0, 0.037, 0.25], ["Sr", "8f", 0, 0.341, 0.0931], ["Al", "4c", 0, 0.7575, 0.25], ["Al", "8f", 0, 0.0686, 0.0565], ["Si", "8f", 0, 0.3622, 0.6197]]}}, "notes_on_the_results": {"notes": ["The relaxed crystal is itself among the listed phases, one from Alexandria.", "No moments survive from a start with parallel spins."]}, "run_times": {"relaxation_and_ground_state": ["The learned potential PET-MAD, first guess at the structure, which DFT may not use (16 atoms): 14 s on 4 vCPUs (AMD EPYC).", "r²SCAN single point, 2 runs (16 atoms): 13 s (96 k-points, light settings) and 19 s (24 k-points, spin-polarised) on 4 vCPUs (AMD EPYC).", "r²SCAN single point, 2 runs (16 atoms): 9 s (192 k-points) and 9 s (96 k-points, spin-polarised, light settings) on 16 vCPUs (AMD EPYC).", "r²SCAN relaxation (16 atoms, 108 k-points, 5 steps): 13 s on 16 vCPUs (AMD EPYC).", "r²SCAN single point with band energies (16 atoms, 120 k-points, bands at 112 k-points): 15 s on 16 vCPUs (AMD EPYC).", "Together these used 15 vCPU-minutes."]}}